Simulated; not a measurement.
{"series": "GaN with n Sr on cation sites and n Zr on cation sites, in a cell of 48 formula units, stress-free", "what_changes": "the number n", "about": "These values are gathered from the members' own records, and the series may have further members that aren't given here. A pair of members is compared in the methods that have both. The methods disagree on it if two put it in opposite orders, each by more than any stated margin, and it's otherwise too close to tell if one is within that margin. Signs are counted likewise. A percentage is null where the mean size is within the margin. Agreement between methods doesn't show that they're right.", "quantities": [{"quantity": "the rock salt phase's energy over the wurtzite phase's, in meV per formula unit", "methods_and_checks": ["DFT, from structures that the learned potential PET-MAD proposed. Each semilocal functional has its own relaxations, and any other method is a single point on those of r²SCAN+rVV10. Rock salt's cations are always quasi-random. The nearest checks against measurements follow, for r²SCAN+rVV10. The dopant's share past which rock salt is lower than wurtzite, against where it first appears in films: 33% off on 4 values (mark 25%). This missed our marks. It's 49% against 35 to 40% in AlScN, 37% against 58% in ZnMgO, and 19% against 30% in AlCrN."], "members": [{"member": "n = 0 (Ga48N48)", "r²SCAN+rVV10": 891.3, "r²SCAN": 947.1, "PBEsol": 860.5, "LDA": 880.6, "HSE06": 955.1, "RPA@r²SCAN": 882.7}, {"member": "n = 2 (Ga44Sr2Zr2N48)", "r²SCAN+rVV10": 762.2, "r²SCAN": 815.9, "PBEsol": 722.0, "LDA": 736.5, "HSE06": 826.5}, {"member": "n = 4 (Ga40Sr4Zr4N48)", "note": "No value, as the rock salt phase distorted past our own limit of 0.40 Å rms."}, {"member": "n = 6 (Ga36Sr6Zr6N48)", "note": "No value, as the rock salt phase distorted past our own limit of 0.40 Å rms."}, {"member": "n = 8 (Ga32Sr8Zr8N48)", "note": "No value, as the wurtzite phase had 1 of its 24 columns turn over."}, {"member": "n = 12 (Ga24Sr12Zr12N48)", "note": "No value, as the rock salt phase distorted past our own limit of 0.40 Å rms."}], "agreement": {"margin": 2.0, "all methods": {"on_each_member's_sign": {"agree": 2, "disagree": 0}, "on_each_pair's_order": {"agree": 1, "disagree": 0}}, "r²SCAN against r²SCAN+rVV10": {"on_each_member's_sign": {"agree": 2, "disagree": 0}, "on_each_pair's_order": {"agree": 1, "disagree": 0}, "mean_difference": 54.8, "mean_absolute_difference_as_percent_of_the_mean_size": 6.6, "mean_absolute_difference_in_changes_between_members_as_percent_of_their_mean_size": 1.6}, "PBEsol against r²SCAN+rVV10": {"on_each_member's_sign": {"agree": 2, "disagree": 0}, "on_each_pair's_order": {"agree": 1, "disagree": 0}, "mean_difference": -35.5, "mean_absolute_difference_as_percent_of_the_mean_size": 4.3, "mean_absolute_difference_in_changes_between_members_as_percent_of_their_mean_size": 7.3}, "LDA against r²SCAN+rVV10": {"on_each_member's_sign": {"agree": 2, "disagree": 0}, "on_each_pair's_order": {"agree": 1, "disagree": 0}, "mean_difference": -18.2, "mean_absolute_difference_as_percent_of_the_mean_size": 2.2, "mean_absolute_difference_in_changes_between_members_as_percent_of_their_mean_size": 11.6}, "HSE06 against r²SCAN+rVV10": {"on_each_member's_sign": {"agree": 2, "disagree": 0}, "on_each_pair's_order": {"agree": 1, "disagree": 0}, "mean_difference": 64.1, "mean_absolute_difference_as_percent_of_the_mean_size": 7.7, "mean_absolute_difference_in_changes_between_members_as_percent_of_their_mean_size": 0.4}}}, {"quantity": "the wurtzite phase's gap, in eV", "methods_and_checks": ["DFT, from structures that the learned potential PET-MAD proposed. Each semilocal functional has its own relaxations, and any other method is a single point on those of r²SCAN+rVV10. The gap counts a defect's level. The nearest checks against measurements follow. The HSE06 gap, against AlScN, AlBN, AlYN and ZnMgO films: 12% off on 13 values (mark 10%); the changes are 39% off; 7 of 8 go the right way. This missed our marks."], "members": [{"member": "n = 0 (Ga48N48)", "r²SCAN+rVV10": 2.37, "r²SCAN": 2.36, "PBEsol": 1.89, "LDA": 2.13, "HSE06": 3.26, "G₀W₀@r²SCAN": 3.6}, {"member": "n = 2 (Ga44Sr2Zr2N48)", "r²SCAN+rVV10": 1.98, "r²SCAN": 1.97, "PBEsol": 1.52, "LDA": 1.73, "HSE06": 2.91}, {"member": "n = 4 (Ga40Sr4Zr4N48)", "r²SCAN+rVV10": 1.77, "r²SCAN": 1.76, "PBEsol": 1.35, "LDA": 1.53, "HSE06": 2.65}, {"member": "n = 6 (Ga36Sr6Zr6N48)", "r²SCAN+rVV10": 1.18, "r²SCAN": 1.2, "PBEsol": 0.85, "LDA": 0.98, "HSE06": 1.98}, {"member": "n = 8 (Ga32Sr8Zr8N48)", "note": "No value, as the wurtzite phase had 1 of its 24 columns turn over."}, {"member": "n = 12 (Ga24Sr12Zr12N48)", "r²SCAN+rVV10": 1.56, "r²SCAN": 1.57, "PBEsol": 1.19, "LDA": 1.28, "HSE06": 2.28}], "agreement": {"margin": 0.03, "all methods": {"on_each_member's_sign": {"agree": 5, "disagree": 0}, "on_each_pair's_order": {"agree": 10, "disagree": 0}}, "r²SCAN against r²SCAN+rVV10": {"on_each_member's_sign": {"agree": 5, "disagree": 0}, "on_each_pair's_order": {"agree": 10, "disagree": 0}, "mean_difference": 0.0, "mean_absolute_difference_as_percent_of_the_mean_size": 0.7, "mean_absolute_difference_in_changes_between_members_as_percent_of_their_mean_size": 2.9}, "PBEsol against r²SCAN+rVV10": {"on_each_member's_sign": {"agree": 5, "disagree": 0}, "on_each_pair's_order": {"agree": 10, "disagree": 0}, "mean_difference": -0.412, "mean_absolute_difference_as_percent_of_the_mean_size": 23.3, "mean_absolute_difference_in_changes_between_members_as_percent_of_their_mean_size": 13.9}, "LDA against r²SCAN+rVV10": {"on_each_member's_sign": {"agree": 5, "disagree": 0}, "on_each_pair's_order": {"agree": 10, "disagree": 0}, "mean_difference": -0.242, "mean_absolute_difference_as_percent_of_the_mean_size": 13.7, "mean_absolute_difference_in_changes_between_members_as_percent_of_their_mean_size": 6.1}, "HSE06 against r²SCAN+rVV10": {"on_each_member's_sign": {"agree": 5, "disagree": 0}, "on_each_pair's_order": {"agree": 10, "disagree": 0}, "mean_difference": 0.844, "mean_absolute_difference_as_percent_of_the_mean_size": 47.6, "mean_absolute_difference_in_changes_between_members_as_percent_of_their_mean_size": 18.2}}}, {"quantity": "the barrier to uniform reversal by the layered hexagonal structure, in meV per formula unit", "methods_and_checks": ["DFT, from structures that the learned potential PET-MAD proposed. Each semilocal functional has its own relaxations, and any other method is a single point on those of r²SCAN+rVV10. A barrier is its top over the starting state, so it leaves out the larger climb from any lower structure on the way. Barriers have no measured values. The nearest checks against measurements follow, for r²SCAN+rVV10. The steepest slope of a uniform reversal's energy against its polarisation, in stress-free cells, against alloy films' coercive fields: 4.0 times as large on 9 values (mark 50%). This missed our marks. In clamped AlScN it's 6 times. Films switch by nuclei and moving walls. That slope's relative changes, against those of coercive fields: the changes are 39% off; 12 of 14 go the right way. This met our marks."], "members": [{"member": "n = 0 (Ga48N48)", "r²SCAN+rVV10": 490.2, "r²SCAN": 495.4, "PBEsol": 468.1, "LDA": 487.0, "HSE06": 489.7, "RPA@r²SCAN": 488.3}, {"member": "n = 2 (Ga44Sr2Zr2N48)", "r²SCAN+rVV10": 428.3, "r²SCAN": 434.2, "PBEsol": 403.0, "LDA": 418.4, "HSE06": 429.9}, {"member": "n = 4 (Ga40Sr4Zr4N48)", "r²SCAN+rVV10": 383.1, "r²SCAN": 389.2, "PBEsol": 353.7, "LDA": 366.3, "HSE06": 385.9}, {"member": "n = 6 (Ga36Sr6Zr6N48)", "r²SCAN+rVV10": 326.1, "r²SCAN": 333.1, "PBEsol": 300.1, "LDA": 308.8, "HSE06": 330.4}, {"member": "n = 8 (Ga32Sr8Zr8N48)", "note": "No value, as the wurtzite phase had 1 of its 24 columns turn over."}, {"member": "n = 12 (Ga24Sr12Zr12N48)", "note": "Its own record lists a doubt. In r²SCAN, the reversed state of the route by the layered hexagonal structure had 1 of its 24 columns turn back.", "r²SCAN+rVV10": 196.6, "PBEsol": 173.5, "LDA": 176.5, "HSE06": 196.2}], "agreement": {"margin": 2.0, "all methods": {"on_each_member's_sign": {"agree": 5, "disagree": 0}, "on_each_pair's_order": {"agree": 10, "disagree": 0}}, "PBEsol against r²SCAN+rVV10": {"on_each_member's_sign": {"agree": 5, "disagree": 0}, "on_each_pair's_order": {"agree": 10, "disagree": 0}, "mean_difference": -25.2, "mean_absolute_difference_as_percent_of_the_mean_size": 6.9, "mean_absolute_difference_in_changes_between_members_as_percent_of_their_mean_size": 2.5}, "LDA against r²SCAN+rVV10": {"on_each_member's_sign": {"agree": 5, "disagree": 0}, "on_each_pair's_order": {"agree": 10, "disagree": 0}, "mean_difference": -13.5, "mean_absolute_difference_as_percent_of_the_mean_size": 3.7, "mean_absolute_difference_in_changes_between_members_as_percent_of_their_mean_size": 6.0}, "HSE06 against r²SCAN+rVV10": {"on_each_member's_sign": {"agree": 5, "disagree": 0}, "on_each_pair's_order": {"agree": 10, "disagree": 0}, "mean_difference": 1.56, "mean_absolute_difference_as_percent_of_the_mean_size": 0.5, "mean_absolute_difference_in_changes_between_members_as_percent_of_their_mean_size": 1.9}, "r²SCAN against r²SCAN+rVV10": {"on_each_member's_sign": {"agree": 4, "disagree": 0}, "on_each_pair's_order": {"agree": 6, "disagree": 0}, "mean_difference": 6.05, "mean_absolute_difference_as_percent_of_the_mean_size": 1.5, "mean_absolute_difference_in_changes_between_members_as_percent_of_their_mean_size": 1.0}}}, {"quantity": "the barrier on the lowest free path found, in meV per formula unit", "methods_and_checks": ["DFT, from structures that the learned potential PET-MAD proposed. Each semilocal functional has its own relaxations, and any other method is a single point on those of r²SCAN+rVV10. A barrier is its top over the starting state, so it leaves out the larger climb from any lower structure on the way. On a free path the rows of atoms needn't reverse in step, so its barrier depends on the cell's size. The main method is r²SCAN+rVV10. The other methods have only the saddle that is highest in the main one. Barriers have no measured values. The nearest checks against measurements follow, for r²SCAN+rVV10. The steepest slope of a uniform reversal's energy against its polarisation, in stress-free cells, against alloy films' coercive fields: 4.0 times as large on 9 values (mark 50%). This missed our marks. In clamped AlScN it's 6 times. Films switch by nuclei and moving walls. That slope's relative changes, against those of coercive fields: the changes are 39% off; 12 of 14 go the right way. This met our marks."], "members": [{"member": "n = 0 (Ga48N48)", "r²SCAN+rVV10": 126.2, "r²SCAN": 120.0, "PBEsol": 118.5, "LDA": 126.6, "HSE06": 116.4}, {"member": "n = 2 (Ga44Sr2Zr2N48)", "r²SCAN+rVV10": 103.0, "r²SCAN": 97.6, "PBEsol": 97.1, "LDA": 103.5, "HSE06": 95.5}, {"member": "n = 4 (Ga40Sr4Zr4N48)", "r²SCAN+rVV10": 93.4, "r²SCAN": 88.3, "PBEsol": 86.6, "LDA": 92.6, "HSE06": 84.9}, {"member": "n = 6 (Ga36Sr6Zr6N48)", "r²SCAN+rVV10": 68.3, "r²SCAN": 65.2, "PBEsol": 65.6, "LDA": 68.6, "HSE06": 63.3}, {"member": "n = 8 (Ga32Sr8Zr8N48)", "note": "No value, as the wurtzite phase had 1 of its 24 columns turn over."}, {"member": "n = 12 (Ga24Sr12Zr12N48)", "r²SCAN+rVV10": 26.8, "r²SCAN": 23.2, "PBEsol": 24.6, "LDA": 26.9, "HSE06": 19.9}], "agreement": {"margin": 2.0, "all methods": {"on_each_member's_sign": {"agree": 5, "disagree": 0}, "on_each_pair's_order": {"agree": 10, "disagree": 0}}, "r²SCAN against r²SCAN+rVV10": {"on_each_member's_sign": {"agree": 5, "disagree": 0}, "on_each_pair's_order": {"agree": 10, "disagree": 0}, "mean_difference": -4.68, "mean_absolute_difference_as_percent_of_the_mean_size": 5.6, "mean_absolute_difference_in_changes_between_members_as_percent_of_their_mean_size": 3.4}, "PBEsol against r²SCAN+rVV10": {"on_each_member's_sign": {"agree": 5, "disagree": 0}, "on_each_pair's_order": {"agree": 10, "disagree": 0}, "mean_difference": -5.06, "mean_absolute_difference_as_percent_of_the_mean_size": 6.1, "mean_absolute_difference_in_changes_between_members_as_percent_of_their_mean_size": 6.5}, "LDA against r²SCAN+rVV10": {"on_each_member's_sign": {"agree": 5, "disagree": 0}, "on_each_pair's_order": {"agree": 10, "disagree": 0}, "mean_difference": 0.1, "mean_absolute_difference_as_percent_of_the_mean_size": 0.5, "mean_absolute_difference_in_changes_between_members_as_percent_of_their_mean_size": 1.2}, "HSE06 against r²SCAN+rVV10": {"on_each_member's_sign": {"agree": 5, "disagree": 0}, "on_each_pair's_order": {"agree": 10, "disagree": 0}, "mean_difference": -7.54, "mean_absolute_difference_as_percent_of_the_mean_size": 9.0, "mean_absolute_difference_in_changes_between_members_as_percent_of_their_mean_size": 4.8}}}, {"quantity": "the polarisation that reverses by the layered hexagonal structure, in μC/cm²", "methods_and_checks": ["DFT, from structures that the learned potential PET-MAD proposed. Each semilocal functional has its own relaxations, and any other method is a single point on those of r²SCAN+rVV10. The nearest checks against measurements follow, for r²SCAN+rVV10. The polarisation, against the remanent one of AlScN, AlBN, AlYN, AlGdN, GaScN and ZnMgO films: 7% off on 15 values (mark 10%); the changes are 37% off; 6 of 6 go the right way. This met our marks."], "members": [{"member": "n = 0 (Ga48N48)", "r²SCAN+rVV10": 134.2, "r²SCAN": 133.5, "PBEsol": 133.7, "LDA": 136.6}, {"member": "n = 2 (Ga44Sr2Zr2N48)", "r²SCAN+rVV10": 128.6, "r²SCAN": 128.0, "PBEsol": 128.3, "LDA": 130.9}, {"member": "n = 4 (Ga40Sr4Zr4N48)", "r²SCAN+rVV10": 122.9, "r²SCAN": 122.4, "PBEsol": 122.7, "LDA": 125.0}, {"member": "n = 6 (Ga36Sr6Zr6N48)", "r²SCAN+rVV10": 117.9, "r²SCAN": 117.4, "PBEsol": 117.7, "LDA": 119.9}, {"member": "n = 8 (Ga32Sr8Zr8N48)", "note": "No value, as the wurtzite phase had 1 of its 24 columns turn over."}, {"member": "n = 12 (Ga24Sr12Zr12N48)", "note": "Its own record lists a doubt. In r²SCAN, the reversed state of the route by the layered hexagonal structure had 1 of its 24 columns turn back.", "r²SCAN+rVV10": 97.1, "PBEsol": 97.9, "LDA": 99.0}], "agreement": {"margin": 0.3, "all methods": {"on_each_member's_sign": {"agree": 5, "disagree": 0}, "on_each_pair's_order": {"agree": 10, "disagree": 0}}, "PBEsol against r²SCAN+rVV10": {"on_each_member's_sign": {"agree": 5, "disagree": 0}, "on_each_pair's_order": {"agree": 10, "disagree": 0}, "mean_difference": -0.08, "mean_absolute_difference_as_percent_of_the_mean_size": 0.3, "mean_absolute_difference_in_changes_between_members_as_percent_of_their_mean_size": 3.2}, "LDA against r²SCAN+rVV10": {"on_each_member's_sign": {"agree": 5, "disagree": 0}, "on_each_pair's_order": {"agree": 10, "disagree": 0}, "mean_difference": 2.14, "mean_absolute_difference_as_percent_of_the_mean_size": 1.8, "mean_absolute_difference_in_changes_between_members_as_percent_of_their_mean_size": 1.5}, "r²SCAN against r²SCAN+rVV10": {"on_each_member's_sign": {"agree": 4, "disagree": 0}, "on_each_pair's_order": {"agree": 6, "disagree": 0}, "mean_difference": -0.575, "mean_absolute_difference_as_percent_of_the_mean_size": 0.5, "mean_absolute_difference_in_changes_between_members_as_percent_of_their_mean_size": 1.3}}}]}